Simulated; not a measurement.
{"formula": "HfTiB3", "space_group": "Cmcm", "property": "Bader charges", "method": {"name": "r²SCAN, with Bader's analysis of the density", "program": "our DFT code", "known_error": "In our tests on over 100 crystals, our DFT code's and VASP's mean charges of an element differed by 0.01 e in the median, and by about 0.3 e at most, in perchlorates, where our DFT code's match a calculation with all the electrons."}, "notes": ["Sites are numbered by element in the order of the structure's list, and are given only where an element's atoms differ by 0.05 e or more.", "A Bader charge is not an oxidation state: in a salt it's usually smaller, and in an alloy it also counts how the atoms share the space.", "Our own script averages the atoms' charges, and gives any maximum of the density on a bond between two like atoms of a non-metal or metalloid to those atoms.", "Electrons between the atoms, as in an electride, count as an atom's unless the density has a maximum there.", "The values leave out spin–orbit coupling."], "caution": "The crystal's structure or ground state is in some doubt; see the notes after the results.", "structure": {"cell": {"a": 3.337, "b": 19.897, "c": 3.098}, "sites": [["Hf", "4c", 0, 0.2003, 0.25], ["Ti", "4c", 0, 0.9346, 0.25], ["B", "4c", 0, 0.3459, 0.25], ["B", "4c", 0, 0.5217, 0.25], ["B", "4c", 0, 0.6096, 0.25]], "relaxed_in": "r²SCAN", "starting_structure": "a calculated one from the Alexandria database"}, "values": {"mean_charges_e": {"Hf": 1.19, "Ti": 1.54, "B": -0.91}, "charges_of_unlike_sites_e": {"B1": -1.17, "B2": -0.77, "B3": -0.79}, "mean_basin_volumes_Å3": {"Hf": 13.8, "Ti": 8.7, "B": 9.6}}, "ground_state": {"method": "r²SCAN", "program": "our DFT code", "energy_above_hull_meV_per_atom": 59, "magnetic_order": "none"}, "notes_on_the_results": {"notes": ["The remaining notes are on the crystal's structure and ground state.", "Another structure of this formula, one built by analogy with a form of HfNbB₃, in space group Cmcm too but with its atoms arranged differently, lies 51 meV per atom below the crystal."]}, "run_times": {"this_property": ["Our DFT code, r²SCAN single point with Bader charges (10 atoms, 864 k-points): 22 s on 4 vCPUs (AMD EPYC)."]}}